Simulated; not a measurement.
{"formula": "MgZnSeS", "space_group": "R3m", "property": "point defect", "of": {"defect": "interstitial H"}, "method": {"name": "HSE06 supercell at one k-point, with the atoms held where r²SCAN left them after a search in PBEsol, and corrected for its size", "program": "VASP 6.6.1, with our DFT code for the band gap and the permittivities, and pydefect 0.10.1 for the correction", "known_error": "Hydrogen's levels were 0.09 eV from measured ones on average in eight semiconductors, though in wide gaps it came out deep where a shallow state is also seen."}, "notes": ["Charges from +1 to −1 were calculated, in a supercell of 48 atoms whose images lie 10.6 Å apart. There, at one mean-value k-point, away from Γ, VASP relaxed eleven defect structures with PBEsol, and then, with r²SCAN, the best at each charge that the defect held. A relaxation stops, often at its first step in the second functional, once it is predicted to gain under 4 meV more in the first or 8 meV in the second, and that gain is counted. One that runs out of steps may have up to 50 meV left. The size correction (after Kumagai and Oba) uses a static permittivity of 7.6 to 7.9 by axis.", "Only its likeliest places were calculated, so a lower one may have been missed. Only the nearest neighbours are listed, so longer bonds may be left out.", "The remaining notes are on the crystal's structure and ground state.", "The gap in r²SCAN is typically 20 to 30% too narrow, by our tests."], "caution": "Some of these results are doubtful; see the notes after them.", "structure": {"cell": {"a": 4.011, "c": 19.619}, "sites": [["Mg", "3a", 0, 0, 0], ["Zn", "3a", 0, 0, 0.4923], ["Se", "3a", 0, 0, 0.8683], ["S", "3a", 0, 0, 0.3731]], "relaxed_in": "r²SCAN", "starting_structure": "a calculated one from the Alexandria database"}, "values": {"host_band_gap_eV": 3.02, "stable_charges": [1, -1], "transition_levels": [{"charges": "+1/-1", "above_valence_band_eV": 1.74, "below_conduction_band_eV": 1.28}]}, "ground_state": {"method": "r²SCAN", "program": "our DFT code", "energy_above_hull_meV_per_atom": 26, "magnetic_order": "none"}, "notes_on_the_results": {"notes": ["VASP then ran HSE06 on four of the defect's structures and on the perfect cell, with the atoms held. Those are the states that were stable in r²SCAN or might become so, and the hybrid hasn't tested any other charge. The valence-band top is the perfect cell's highest level, moved by r²SCAN's step from its k-point to the true top, and the gap of 3.0 eV is HSE06's by our DFT code.", "As the Fermi level rises through the gap, the defect's charge goes from +1 to −1. (+1/−1) lies 1.74 eV above the valence-band top and 1.28 eV below the conduction-band bottom. It takes more than one electron at once (negative U), and there the charge 0 lies 0.79 eV higher.", "Counting from the valence-band top, the study from r²SCAN's energies, in the same gap, has (+1/−1) at 1.65 eV.", "At a charge of +1, it has 1 S at 1.35 Å, and one Zn atom has moved 0.8 Å away from it. At a charge of −1, it has 3 Mg at 1.99 Å.", "HSE06 often makes so wide a gap too narrow, by a few tenths of an eV or, in the widest, by over 2 eV, so levels may lie further from one edge or both than is given, and one just inside the true gap may be missed."]}, "run_times": {"this_property": ["Our DFT code, r²SCAN single point (4 atoms, 108 k-points): 4 s on 4 vCPUs (AMD EPYC).", "Our DFT code, HSE06 single point (4 atoms, 108 k-points): 11 s on 16 vCPUs (AMD EPYC).", "Our DFT code, r²SCAN single point with band energies (4 atoms, 196 k-points, bands at 4 k-points): 5 s on 4 vCPUs (AMD EPYC).", "Our DFT code, r²SCAN DFPT Γ-point phonons, permittivity and Born charges with their ground state (4 atoms, 196 k-points, further k-points of its own for the field's response): 27 s on 4 vCPUs (AMD EPYC).", "pydefect, finite-size charge corrections, 17 runs: 1 to 4 s each on 4 vCPUs (AMD EPYC), summing to 38 s.", "Its runs, timed or not, include those on the perfect crystal, and the semilocal search for the defect's structures."]}}